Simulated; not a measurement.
{"formula": "Ca2PtAu3Ga4", "space_group": "P-4m2", "property": "Bader charges", "method": {"name": "r²SCAN, with Bader's analysis of the density", "program": "our DFT code", "known_error": "In our tests on over 100 crystals, our DFT code's and VASP's mean charges of an element differed by 0.01 e in the median, and by about 0.3 e at most, in perchlorates, where our DFT code's match a calculation with all the electrons."}, "notes": ["Sites are numbered by element in the order of the structure's list, and are given only where an element's atoms differ by 0.05 e or more.", "A Bader charge is not an oxidation state: in a salt it's usually smaller, and in an alloy it also counts how the atoms share the space.", "Our own script averages the atoms' charges, and gives any maximum of the density on a bond between two like atoms of a non-metal or metalloid to those atoms.", "Electrons between the atoms, as in an electride, count as an atom's unless the density has a maximum there.", "The values leave out spin–orbit coupling."], "structure": {"cell": {"a": 4.281, "c": 10.806}, "sites": [["Ca", "2g", 0, 0.5, 0.2468], ["Pt", "1a", 0, 0, 0], ["Au", "1b", 0.5, 0.5, 0], ["Au", "2g", 0, 0.5, 0.6396], ["Ga", "1c", 0.5, 0.5, 0.5], ["Ga", "1d", 0, 0, 0.5], ["Ga", "2g", 0, 0.5, 0.8725]], "relaxed_in": "r²SCAN", "starting_structure": "a calculated one from the Alexandria database"}, "values": {"mean_charges_e": {"Ca": 1.47, "Pt": -1.02, "Au": -1.16, "Ga": 0.39}, "charges_of_unlike_sites_e": {"Au1": -0.81, "Au2": -1.33, "Ga1": 0.37, "Ga2": 0.36, "Ga3": 0.42}, "mean_basin_volumes_Å3": {"Ca": 14.2, "Pt": 24.7, "Au": 26.9, "Ga": 16.1}}, "ground_state": {"method": "r²SCAN", "program": "our DFT code", "energy_above_hull_meV_per_atom": 21, "magnetic_order": "none"}, "run_times": {"this_property": ["Our DFT code, r²SCAN single point with Bader charges (10 atoms, 432 k-points): 40 s on 4 vCPUs (AMD EPYC)."]}}